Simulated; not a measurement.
{"formula": "KAsO3", "space_group": "P2_12_12_1", "property": "spin–orbit splittings at the band edges", "method": {"name": "r²SCAN with spin–orbit coupling", "program": "dft", "known_error": "In our tests on 11 semiconductors with no atom heavier than tellurium, r²SCAN's split-off energies were typically 5% under the measured ones (in Carrier and Wei, arXiv:cond-mat/0403409), while its gaps are usually too narrow, and its spin splittings have had only one test against measurement (Sakano et al., arXiv:1205.3005)."}, "notes": ["The bands, and so the gap, were made self-consistent with spin–orbit coupling, with no atom moved.", "Coordinates of k are in the reciprocal axes of the conventional cell.", "The remaining notes are on the crystal's structure and ground state.", "A real form can lie above another if it is made at high pressure or temperature. DFT can also misrank two forms, as r²SCAN puts rutile above anatase, and hcp Co above bcc.", "The gap in r²SCAN is typically 20 to 30% too narrow, by our tests."], "values": {"r²SCAN_gap_without_the_coupling_eV": 4.18, "r²SCAN_gap_with_the_coupling_eV": 4.18, "valence_top_at": "near k = (0.46, 0, 0)", "conduction_bottom_at": "Γ", "valence_spin_splitting_meV": 0, "conduction_spin_splitting_meV": 0, "conduction_spin_splitting_coefficient_α_eV_Å": "under 0.05"}, "structure": {"cell": {"a": 4.601, "b": 5.917, "c": 12.908}, "sites": [["K", "4a", 0.2109, 0.1836, 0.141], ["As", "4a", 0.1623, 0.809, 0.922], ["O", "4a", 0.2117, 0.2794, 0.5459], ["O", "4a", 0.2218, 0.0802, 0.9081], ["O", "4a", 0.2314, 0.6216, 0.832]], "relaxed_in": "r²SCAN", "starting_structure": "a calculated one from the Materials Project"}, "ground_state": {"method": "r²SCAN", "program": "dft", "energy_above_hull_meV_per_atom": 10, "magnetic_order": "none"}, "notes_on_the_results": {"notes": ["Without the coupling, neither edge is a threefold level that lies clear of the other bands, so no split-off energy is given.", "Spins at the valence edge: the band's two branches lie within 1 meV of each other. The edge lies 0.057 Å⁻¹ from the zone-boundary point k = (0.5, 0, 0), where time reversal makes them meet, and 4.6 meV higher than the band there. That is more than the splitting, so the edge has been moved by something else, and no linear coefficient describes it.", "Spins at the conduction edge: the band's two branches lie within 1 meV of each other. Near Γ they have no splitting that is linear in k, or one with a coefficient under 0.05 eV Å.", "The remaining notes are on the crystal's structure and ground state.", "The crystal lies 10 meV per atom above another structure of this formula, a measured one (COD 4511758) in space group Pbcn."]}, "run_times": {"this_property": ["r²SCAN+SOC single point with band energies (20 atoms, 24 k-points, with a search for the band edges over many further k-points): 79 s on 16 vCPUs (AMD EPYC)."]}}